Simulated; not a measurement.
{"material": "amorphous Al₇₀Si₃₀ oxynitride with 32% N", "nominal_atomic_percent": {"Al": 28.9, "N": 18.79, "O": 39.93, "Si": 12.38}, "how_its_cells_were_made": "The learned potential PET-MAD-S 1.6 cooled 6 melts of about 99 atoms (starting temperature 3600 to 4200 K) at 78 to 92 K/ps, with its pressure corrected to DFT's, to 45% of their starting temperature, and then to 300 K in a few ps. VASP, in r²SCAN+rVV10 without spin, then relaxed each glass's atoms and volume at 0 K. Springs kept the hot anions from pairing. So fast a quench leaves more disorder than a real glass has, and the composition may really crystallise or unmix.", "cell": "Number 6 of 6. One cell's values scatter about the glass's.", "atoms_in_the_cell": {"Al": 29, "N": 19, "O": 41, "Si": 13}, "structure": {"method": "A learned potential's quench, last relaxed in r²SCAN+rVV10 by our DFT code.", "cubic_cell_side_angstrom": 10.387, "positions_angstrom": {"Al": [[5.13, 2.99, 8.72], [8.36, 2.42, 9.28], [4.79, 5.55, 10.36], [0.33, 1.27, 3.74], [1.12, 10.0, 8.29], [2.12, 1.65, 6.14], [9.63, 9.11, 2.44], [7.45, 7.99, 6.25], [1.8, 4.12, 10.01], [7.55, 3.3, 6.21], [4.73, 7.03, 6.76], [6.61, 1.08, 7.3], [2.24, 2.79, 1.79], [4.67, 0.77, 2.27], [1.36, 5.65, 3.12], [6.25, 7.97, 9.06], [1.96, 10.1, 1.27], [9.79, 4.75, 7.79], [10.23, 3.71, 4.84], [7.81, 5.48, 10.1], [5.43, 9.17, 4.39], [10.14, 8.91, 5.49], [2.98, 1.29, 9.25], [4.14, 6.92, 3.64], [3.08, 7.72, 8.74], [2.11, 6.92, 0.91], [9.52, 3.46, 1.63], [8.82, 5.94, 4.87], [8.71, 9.73, 8.44]], "N": [[8.6, 2.24, 0.71], [4.07, 8.01, 5.28], [3.47, 2.53, 5.2], [7.46, 0.63, 8.96], [8.06, 1.42, 5.98], [5.54, 3.87, 10.29], [5.1, 0.47, 3.91], [8.97, 6.94, 10.35], [9.66, 10.12, 4.09], [2.76, 0.12, 5.41], [4.54, 5.18, 4.15], [5.91, 9.1, 0.1], [9.03, 4.41, 6.1], [4.79, 1.21, 9.16], [3.48, 6.15, 7.83], [0.44, 2.07, 5.51], [6.15, 1.26, 1.15], [9.99, 10.13, 7.01], [7.1, 9.34, 5.09]], "O": [[9.05, 7.46, 2.74], [6.32, 6.24, 9.46], [0.01, 5.37, 4.16], [3.4, 7.97, 0.17], [8.52, 10.0, 1.43], [1.91, 1.23, 7.83], [7.6, 8.46, 7.98], [9.93, 6.49, 7.92], [3.71, 9.91, 1.54], [2.95, 5.31, 0.27], [8.65, 4.27, 9.12], [9.61, 2.25, 8.01], [1.37, 7.15, 9.64], [7.37, 5.62, 3.98], [4.06, 2.46, 1.98], [1.54, 1.2, 2.36], [9.03, 7.52, 5.61], [3.64, 3.51, 7.93], [4.79, 8.22, 8.13], [8.59, 5.01, 1.46], [1.3, 8.2, 5.21], [1.24, 4.42, 8.3], [9.92, 2.86, 3.28], [10.14, 9.0, 9.17], [6.26, 3.77, 2.49], [5.17, 0.77, 6.5], [0.78, 3.71, 1.04], [2.56, 2.58, 10.35], [2.27, 8.82, 7.53], [2.63, 6.8, 2.73], [1.94, 10.36, 9.91], [5.09, 6.66, 1.27], [6.69, 2.89, 7.77], [2.21, 4.04, 3.29], [6.31, 3.46, 5.08], [2.3, 4.71, 5.82], [7.71, 1.27, 3.27], [0.59, 6.14, 1.61], [5.08, 8.28, 2.88], [0.85, 8.88, 1.74], [6.37, 6.66, 6.39]], "Si": [[5.99, 0.35, 9.99], [9.37, 6.48, 1.52], [10.18, 7.35, 9.25], [2.64, 8.88, 5.8], [6.15, 4.56, 3.93], [4.78, 8.32, 1.16], [7.85, 1.06, 1.65], [3.32, 4.07, 4.62], [4.25, 1.03, 5.19], [9.68, 1.38, 6.63], [7.98, 0.3, 4.57], [5.54, 2.97, 1.3], [2.71, 4.75, 7.43]]}}, "density": {"method": "The volume that VASP's r²SCAN+rVV10 gave after the learned potential's quench.", "known_error": "It was 4% from the measured density (root mean square) in 45 oxide glasses and dense films.", "g_per_cm3": 3.07}, "thermal_conductivity": {"method": "Calculated by the harmonic theory of Allen and Feldman, in r²SCAN+rVV10 without spin, by our plane-wave PAW DFT code. That relaxed the cell's atoms again at its volume, to 0.003 eV/Å, and found its force constants by perturbation theory, at 500 eV and Γ. They were interpolated to 4×4×4 wavevectors, with the long-ranged forces of the Born charges. A mode's diffusivity sums its couplings to the others by the heat flux, and we gave that sum's delta function a Gaussian's standard deviation of 1.6 meV, which is four spacings of the lower half of the modes. The modes have Bose–Einstein statistics, and the structure is frozen at every temperature. Anharmonicity, the long free paths of sound waves, any electrons' heat and a film's interfaces are left out.", "known_error": "It usually reads low, and it failed its check on films. For about 55 bulk oxide glasses at room temperature, it gave a median 0.8 of the measured value, and 0.65 to 1.1 for eight in ten. About a quarter of those were measured as diffusivities, which we multiplied by our own heat capacities. For 19 oxide and nitride films the median was 0.8 too, but that range was 0.5 to 1.6, and it predicted the changes between one laboratory's films no better than assuming none. In–Zn and In–Ga–Zn oxides read 0.45 to 0.75, and no oxide of Hf or Zr could be checked. Other temperatures are nearly unchecked, and the cold values can be much lower still, as Si₃N₄'s was at 100 K.", "at_300_k_w_per_m_k": 1.38, "along_x_y_and_z_at_300_k_w_per_m_k": [1.32, 1.38, 1.45], "by_temperature_w_per_m_k": {"100 K": 0.528, "150 K": 0.835, "200 K": 1.07, "250 K": 1.25, "300 K": 1.38, "400 K": 1.55, "500 K": 1.66, "600 K": 1.72}}, "dielectric_response": {"method": "Perturbation theory in r²SCAN+rVV10 by our DFT code, on a shifted 2×2×2 mesh, with the ions' part from the harmonic modes at Γ. One soft mode can dominate that part in a cell.", "known_error": "These weren't themselves checked against measurements. In 356 oxide cells both constants were a median 2% above those of a method in VASP, whose static constant erred by about 25% against measured oxides. That one was 1.6 to 1.8 times too high for five of nine films with much La or Zr, and only 0.4 to 0.6 of the four highest measured constants, those of Nb₂O₅, SrTa₂O₆, LaLuO₃ and a bismuth borate.", "electronic_dielectric_constant": 3.19, "static_dielectric_constant": 8.88, "mean_born_charges_e": {"Al": 2.76, "N": -2.23, "O": -1.92, "Si": 3.16}}, "run_times": ["r²SCAN+rVV10 relaxation, perturbation theory with a field and Allen–Feldman sums in our DFT code (102 atoms): 342 s on 16 vCPUs (AMD EPYC)."]}